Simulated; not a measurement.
{"formula": "CdInPSe", "space_group": "R3m", "property": "point defect", "of": {"defect": "Sn on In's site"}, "method": {"name": "DD-RSH-CAM supercell at one k-point, with the atoms held where r²SCAN+rVV10 left them after a search in PBEsol, and corrected for its size", "program": "VASP 6.6.1, with our DFT code for the band gap and the permittivities, and pydefect 0.10.1 for the correction", "known_error": "Seventeen donors' levels were 0.19 eV from measured ones on average, but the six deeper than 0.1 eV were 0.4 off and the worst 1.7."}, "notes": ["Charges from +1 to −1 were calculated, in a supercell of 48 atoms whose images lie 11.2 Å apart. There, at one mean-value k-point, away from Γ, VASP relaxed eleven defect structures with PBEsol, and then, with r²SCAN+rVV10, the best at each charge that the defect held. A relaxation stops, often at its first step in the second functional, once it is predicted to gain under 4 meV more in the first or 8 meV in the second, and that gain is counted. One that runs out of steps may have up to 50 meV left. The size correction (after Kumagai and Oba) uses a static permittivity of 11.3 to 11.4 by axis.", "Only the nearest neighbours are listed, so longer bonds may be left out.", "A shallow level's depth isn't the hybrid's own, since the model takes its mass and permittivity from the study in r²SCAN."], "caution": "The crystal's structure or ground state is in some doubt; see the notes after the results.", "values": {"host_band_gap_eV": 1.56, "stable_charges": [1, 0], "transition_levels": [{"charges": "+1/0", "above_valence_band_eV": 1.55, "below_conduction_band_eV": 0.01, "kind": "shallow donor"}]}, "structure": {"cell": {"a": 4.211, "c": 20.953}, "sites": [["Cd", "3a", 0, 0, 0], ["In", "3a", 0, 0, 0.4903], ["P", "3a", 0, 0, 0.1207], ["Se", "3a", 0, 0, 0.6165]], "relaxed_in": "r²SCAN+rVV10", "starting_structure": "a calculated one, made by putting other elements into a structure from the Materials Project or the Crystallography Open Database and relaxing it with the learned potential PET-OMat"}, "ground_state": {"method": "r²SCAN+rVV10", "program": "our DFT code", "energy_above_hull_meV_per_atom": 18, "magnetic_order": "none"}, "notes_on_the_results": {"notes": ["VASP then ran DD-RSH-CAM on two of the defect's structures and on the perfect cell, with the atoms held. Those are the states that were stable in r²SCAN or might become so, and the hybrid hasn't tested any other charge. The valence-band top is the perfect cell's highest level, moved by r²SCAN's step from its k-point to the true top, and the gap of 1.6 eV is DD-RSH-CAM's by our DFT code. DD-RSH-CAM's share of exact exchange falls from 100% at short range to 12% at long range, which is the inverse of the crystal's electronic permittivity, and is half way between at 0.4 Å.", "As the Fermi level rises through the gap, the defect's charge goes from +1 to 0. (+1/0) is shallow: no deeper state of its electron was found, and a hydrogen-like model with a calculated band mass of 0.098 free-electron masses binds it by roughly 0.01 eV. No negative state was found to be stable in the gap.", "Counting from the valence-band top, the study from r²SCAN+rVV10's energies, in HSE06's gap of 1.4 eV, has (+1/0) shallow, about 0.01 eV from the conduction-band bottom by a hydrogen-like model.", "At a charge of +1, it has 3 P at 2.52 Å and 1 Se at 2.61 Å, where In had 3 P at 2.55 Å and 1 Se at 2.64 Å.", "The remaining notes are on the crystal's structure and ground state.", "At its size, the gap in r²SCAN+rVV10 is typically 20 to 40% too narrow, by our tests, and can be under half the real one."]}, "run_times": {"this_property": ["Our DFT code, r²SCAN DFPT permittivity and Born charges with their ground state (4 atoms, 242 k-points, 1,323-point k-mesh for the density and further k-points of its own for the field's response): 1.7 min on 4 vCPUs (AMD EPYC).", "Our DFT code, RPA@r²SCAN dielectric matrix at one q-point with its ground state (4 atoms, 4 k-points, 963 empty bands, 150 eV screening cutoff): 8 s on 16 vCPUs (AMD EPYC).", "Our DFT code, DD-RSH-CAM single point (4 atoms, 196 k-points): 35 s on 16 vCPUs (AMD EPYC).", "Our DFT code, DD-RSH-CAM's screened stand-in single point with band energies (4 atoms, 196 k-points, bands at 1 k-point): 43 s on 16 vCPUs (AMD EPYC).", "Our DFT code, r²SCAN single point, 2 runs (4 atoms): 6 s (108 k-points) and 8 s (392 k-points) on 4 vCPUs (AMD EPYC).", "Our DFT code, r²SCAN single point with band energies, 5 runs (4 atoms): from 7 s (242 k-points, bands at 12 k-points) to 17 s (242 k-points, bands at 150 k-points) on 4 vCPUs (AMD EPYC), summing to 50 s.", "Our DFT code, HSE06 single point with band energies (4 atoms, 196 k-points, bands at 1 k-point): 36 s on 16 vCPUs (AMD EPYC).", "Our DFT code, r²SCAN DFPT Γ-point phonons, permittivity and Born charges with their ground state (4 atoms, 242 k-points, 1,323-point k-mesh for the density and further k-points of its own for the field's response): 41 s on 16 vCPUs (AMD EPYC).", "pydefect, finite-size charge corrections, 15 runs: 2 to 4 s each on 4 vCPUs, summing to 40 s.", "Its runs, timed or not, include those on the perfect crystal, and the semilocal search for the defect's structures."]}}